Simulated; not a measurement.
{"subject": "Segregation of Sb to the coincidence interface of Mo(110) with bcc Ta(110)", "series": ["Guests at the coincidence interface of Mo(110) with bcc Ta(110), in which the guest changes", "Sb at the interfaces of Mo (bcc), in which the other material or the faces that meet changes"], "method": "Plane-wave PAW r²SCAN, at a cutoff of 450 eV, with no spin–orbit coupling, zero-point energy or entropy. The periodic cell has 87 sites and one guest for every 0.63 nm² of the interface, 8.2 Å from its images. Its size is fixed, and its second interface, whose atoms are held, is 13.6 Å away across the Mo. The learned potential PET-MAD proposed forms at the interface from 34 starts. r²SCAN relaxed 7 of those forms, mostly the likeliest to be lowest. The perfect crystal, in a cell of 128 sites, was searched likewise. The starts had the guest both on sites and in holes, and an atom that it replaces goes to the perfect crystal. The interface has more symmetry than the whole cell, so some of the forms that were relaxed may be near copies. Only the lowest of any that match is listed. A guest beside a vacancy wasn't tried, and a large one may lie lower there. Nor was it tried on the sites of the Ta or inside that, where it may lie lower. Relaxations ran to 0.015 eV/Å, looser than the program's default, on 6 k-points with a Gaussian smearing of 0.25 eV. Each energy is a single point on 38 k-points, at a smearing of 0.15 eV, with a search for lower electronic states, extrapolated to no smearing. In those the program solves a few k-points and interpolates to the rest, which isn't its default, and the search's trials take a coarser mesh. The other cells' meshes are about as dense. The other methods are such single points on r²SCAN's lowest structures, scaled to their own volume of Mo: PBEsol (300 eV, lengths × 0.9932) and RPBE (300 eV, lengths × 1.008). Neighbours are an element's atoms up to 1.25 times as far as its nearest. A segregation energy is a form's energy less that of the guest's lowest form in the perfect crystal, so a negative one means that the interface binds it. Whether the guest would dissolve or precipitate isn't tested.", "known_errors": "In our tests on 6 cases at interfaces, twice the area moved the lowest segregation energy by 0.04 eV on average (8% of the mean size, and at most 0.11 eV), and the change in the work of separation by 0.07 eV on average (8% of the mean size, and at most 0.18 eV). Harder searches on other potentials found a form over 0.05 eV lower, in the bulk or at the interface, in none of 20 random cases, and on the faces in 4 of 20. None of those tests had a compound wire or SiO2. ", "lab_check": "Too few measurements could be compared to pass or fail our segregation energies at interfaces. Against the only one, a loosely measured enthalpy at Al's interface with Al₂O₃, r²SCAN bound the guest too weakly, by 57% of the measured size.", "clean_interface": {"method": "r²SCAN", "surface_cells_of_wire_and_partner": [9, 8], "angle_between_their_shortest_lattice_vectors_deg": 19.5, "wire_strain_percent": 0, "partner_principal_strains_percent": [1.1, 1.1], "wire_thickness_A": 13.6, "partner_thickness_A": 9.3, "wire_atoms_in_a_full_layer": 9, "wire_atoms_added_at_the_interface": 1, "wires_outer_layers": [{"atoms": 1, "spacing_from_the_partners_first_layer_A": 0.08}, {"atoms": 9, "spacing_from_the_partners_first_layer_A": 2.32}], "pairs_across_the_interface": {"Mo-Ta": {"shortest_A": 2.66, "within_3.89_A": {"pairs_per_nm2": 64.9, "mean_A": 3.0}}}, "work_of_separation_J_m2": 5.29, "parted_face": "The faces keep the interface's own arrangement or number of atoms, so they aren't both perfect.", "work_of_adhesion_against_a_perfect_face_J_m2": 5.01, "work_of_parting_one_layer_within_the_wire_J_m2": 6.02, "found_by": "learned potentials' searches over translations and the number of the wire's atoms, with the lowest forms relaxed in r²SCAN. The orientation and termination were chosen, and the interface was kept sharp."}, "doubts": ["Some of these results are doubtful; see the notes after them."], "in_the_perfect_crystal": [{"form": "in place of Mo", "r²SCAN": {"site_without_the_guest": {"neighbours": "14 Mo at a mean 2.91 Å", "Voronoi_volume_A3": 15.6}, "guest_to_neighbours_A": {"Mo": [2.79, 2.79, 2.79, 2.79, 2.8, 2.8, 2.8, 2.8, 3.15, 3.15, 3.15, 3.15, 3.15, 3.15]}, "guest_Voronoi_volume_A3": 16.5, "largest_move_of_the_host_A": 0.07, "guest_Bader_charge_e": -0.5}}], "at_the_interface": [{"form": "in place of Mo, 1.0 Å from the plane, towards the Ta (the roomiest site)", "r²SCAN": {"site_without_the_guest": {"neighbours": "4 Mo at a mean 2.96 Å and 7 Ta at a mean 2.81 Å", "Voronoi_volume_A3": 16.6}, "guest_off_that_site_A": 0.37, "guest_to_neighbours_A": {"Mo": [2.68, 2.69, 3.05, 3.05], "Ta": [2.72, 2.75, 2.75, 2.77, 2.77, 2.97, 3.11]}, "guest_Voronoi_volume_A3": 16.6, "largest_move_of_the_host_A": 0.29, "guest_Bader_charge_e": -0.9, "segregation_energy_eV": -0.35}}, {"form": "in place of Mo, 1.3 Å from the plane", "r²SCAN": {"site_without_the_guest": {"neighbours": "11 Mo at a mean 2.88 Å and 3 Ta at a mean 3.05 Å", "Voronoi_volume_A3": 15.9}, "guest_to_neighbours_A": {"Mo": [2.77, 2.77, 2.79, 2.79, 2.82, 2.83, 2.84, 3.14, 3.16, 3.17, 3.18], "Ta": [2.9, 3.07, 3.08]}, "guest_Voronoi_volume_A3": 16.7, "largest_move_of_the_host_A": 0.1, "guest_Bader_charge_e": -0.59, "segregation_energy_eV": -0.2}}, {"form": "in place of Mo, 1.3 Å from the plane", "r²SCAN": {"site_without_the_guest": {"neighbours": "10 Mo at a mean 2.89 Å and 4 Ta at a mean 3.02 Å", "Voronoi_volume_A3": 16.0}, "guest_to_neighbours_A": {"Mo": [2.77, 2.78, 2.79, 2.8, 2.83, 2.84, 3.14, 3.15, 3.16, 3.2], "Ta": [2.9, 2.9, 3.03, 3.19]}, "guest_Voronoi_volume_A3": 16.8, "largest_move_of_the_host_A": 0.11, "guest_Bader_charge_e": -0.63, "segregation_energy_eV": -0.12}}, {"form": "in place of Mo, 1.3 Å from the plane", "r²SCAN": {"site_without_the_guest": {"neighbours": "10 Mo at a mean 2.89 Å and 4 Ta at a mean 3.02 Å", "Voronoi_volume_A3": 16.0}, "guest_to_neighbours_A": {"Mo": [2.78, 2.78, 2.79, 2.79, 2.84, 2.84, 3.15, 3.16, 3.18, 3.18], "Ta": [2.88, 2.91, 3.1, 3.1]}, "guest_Voronoi_volume_A3": 16.8, "largest_move_of_the_host_A": 0.1, "guest_Bader_charge_e": -0.63, "segregation_energy_eV": -0.08}}, {"form": "in place of Mo, 1.3 Å from the plane", "r²SCAN": {"site_without_the_guest": {"neighbours": "10 Mo at a mean 2.89 Å and 4 Ta at a mean 3.02 Å", "Voronoi_volume_A3": 15.9}, "guest_to_neighbours_A": {"Mo": [2.78, 2.79, 2.8, 2.8, 2.82, 2.83, 3.14, 3.16, 3.16, 3.18], "Ta": [2.86, 2.87, 3.12, 3.22]}, "guest_Voronoi_volume_A3": 16.8, "largest_move_of_the_host_A": 0.14, "guest_Bader_charge_e": -0.62, "segregation_energy_eV": -0.04}}, {"form": "in place of Mo, 3.5 Å from the plane (the tightest site)", "r²SCAN": {"site_without_the_guest": {"neighbours": "14 Mo at a mean 2.90 Å", "Voronoi_volume_A3": 15.5}, "guest_to_neighbours_A": {"Mo": [2.78, 2.78, 2.78, 2.78, 2.79, 2.79, 2.8, 2.8, 3.11, 3.13, 3.15, 3.15, 3.15, 3.16]}, "guest_Voronoi_volume_A3": 16.4, "largest_move_of_the_host_A": 0.08, "guest_Bader_charge_e": -0.5, "segregation_energy_eV": 0.01}}], "lowest_form": {"segregation_energy_eV": {"r²SCAN": -0.35, "PBEsol": -0.23, "RPBE": -0.28}, "agreement": "The methods agree on the sign. In r²SCAN, PBEsol and RPBE the interface binds the guest. They span 0.12 eV, or 34% of the largest."}, "cohesion": {"method": "The cell is parted between its two materials by 13 Å of vacuum, with a dipole correction, and relaxed. The change in the work of separation is the guest's energy on the faces less that in its lowest form at the interface (Rice and Wang's measure), so a positive one strengthens it and a negative one embrittles it. This is ideal brittle parting, with no plasticity, and it matters only as far as the guest gathers there. r²SCAN relaxed 2 of the potential's forms on the faces. The two materials stay joined at the cell's second interface.", "lab_check": "This sort missed its lab check, of the sign of a guest's effect on adhesion. With the guest in the lowest form that counted on either face, r²SCAN (in some cases r²SCAN+rVV10) had the right sign in 12 of 13 cases where it lowers a measured adhesion, and in 6 of 11 where it raises one (3 of 11 before we found values on oxides' faces unsound, and stopped counting them). With the guest kept on the wire's face those were 9 of 13 and 9 of 11. Most of the measurements are loose, and a bare face can be far more reactive than a real one.", "doubts": ["Some of these results are doubtful; see the notes after them."], "with_the_guest_on_the_face_of_the_wire": {"form": "in place of Mo, 0.3 Å beyond the outermost plane of the face of Mo, which is only of adatoms", "r²SCAN": {"site_without_the_guest": {"neighbours": "4 Mo at a mean 2.58 Å"}, "guest_off_that_site_A": 0.34, "guest_to_neighbours_A": {"Mo": [2.71, 2.71, 3.03, 3.03]}, "largest_move_of_the_host_A": 0.09, "guest_Bader_charge_e": -0.42, "change_in_work_function_eV": 0.79, "segregation_energy_eV": -3.82}, "change_in_work_of_separation_eV_per_guest": {"r²SCAN": -3.46, "PBEsol": -3.49, "RPBE": -3.36}, "at_this_coverage": {"r²SCAN": {"J_m2": -0.88, "percent_of_the_clean_work": -16.6}}, "agreement": "The methods agree on the sign. In r²SCAN, PBEsol and RPBE it lowers the work of separation of the interface. They span 0.13 eV, or 4% of the largest."}, "with_the_guest_on_the_face_of_the_other_material": {"form": "2.1 Å beyond the outermost plane of the face of Ta, with one Mo site left empty on the other face", "r²SCAN": {"site_without_the_guest": {"neighbours": "4 Mo at a mean 2.58 Å"}, "guest_to_neighbours_A": {"Ta": [2.76, 2.76, 3.13, 3.13]}, "largest_move_of_the_host_A": 0.12, "guest_Bader_charge_e": -0.71, "change_in_work_function_eV": 0.14, "segregation_energy_eV": -3.78}, "change_in_work_of_separation_eV_per_guest": {"r²SCAN": -3.43, "PBEsol": -3.34, "RPBE": -3.3}, "at_this_coverage": {"r²SCAN": {"J_m2": -0.87, "percent_of_the_clean_work": -16.4}}, "agreement": "The methods agree on the sign. In r²SCAN, PBEsol and RPBE it lowers the work of this parting, which isn't the easiest. They span 0.13 eV, or 4% of the largest."}, "notes_on_the_results": {"doubts": ["The site that is left empty held a loosely bound atom. The value with the guest on the Ta includes that gain, while those of guests that leave no site empty don't."]}}, "structure": {"about": "The lowest form at the interface, relaxed in r²SCAN, in Å, from the guest outwards. The interface is normal to z.", "cell": [[8.186, 0.0, 0.0], [-2.729, 7.718, 0.0], [-0.627, 1.257, 22.919]], "atoms": "Sb 0.00 0.00 0.00; Mo -0.94 -1.33 -2.13; Mo 0.94 1.33 -2.14; Ta 0.23 0.29 2.70; Ta 2.74 -0.04 0.26; Ta -0.95 2.57 0.25; Ta 1.07 -2.53 0.31; Ta -2.75 0.16 0.31; Ta -1.70 -2.41 0.34; Mo 1.85 -1.30 -2.04; Mo -1.84 1.31 -2.04; Ta 1.78 2.52 0.35; Ta -2.59 -0.83 2.87; Ta 0.07 -2.77 2.86; Ta -2.42 2.07 2.81; Ta 2.78 -1.60 2.82; Ta 0.17 3.25 2.77; Mo -0.02 -0.02 -4.28; Ta 3.03 1.26 2.77; Mo -0.01 -3.85 -2.03; Mo 3.63 1.30 -2.04; Ta -3.71 2.70 0.34; Ta 3.78 -2.60 0.35; Mo 2.72 -0.03 -4.27; Mo -0.93 2.56 -4.27; Mo -2.76 -0.03 -4.26; Mo 0.89 -2.61 -4.27; Mo 2.74 -3.86 -2.04; Mo 4.56 -1.29 -2.03; Ta -2.60 -3.66 2.75; Mo 1.81 2.56 -4.28; Ta -1.10 1.24 5.06; Ta 1.57 -0.66 5.06; Mo -1.85 -2.61 -4.27; Ta -1.14 -1.64 5.09; Ta 1.58 2.23 5.07; Mo 3.61 -2.60 -4.24; Mo -3.66 2.54 -4.24; Ta -3.87 0.31 5.08; Ta -1.16 4.14 5.08; Mo 0.87 1.24 -6.48; Mo -0.95 -1.34 -6.48; Mo 1.78 -1.34 -6.48; Mo -1.86 1.24 -6.48; Mo 5.46 -3.85 -2.03; Ta 4.27 -2.59 5.08; Ta -3.89 3.18 5.07; Ta 0.38 0.25 7.34; Mo 3.60 1.24 -6.48; Mo -0.04 -3.91 -6.48; Ta -2.40 -0.53 7.36; Ta 0.17 -2.64 7.36; Ta 0.19 3.13 7.36; Mo 4.51 -1.33 -6.48; Mo 2.69 -3.91 -6.48; Ta 2.98 -1.58 7.34; Ta 3.03 1.42 7.36; Ta -2.48 2.28 7.39; Ta -2.61 -3.42 7.34; Mo -0.06 -0.07 -8.71; Mo -0.97 2.50 -8.70; Mo 2.68 -0.08 -8.71; Mo -2.79 -0.08 -8.70; Mo 0.85 -2.65 -8.71; Mo 1.76 2.49 -8.71; Mo -1.88 -2.65 -8.71; Mo 5.42 -3.91 -6.49; Mo -3.69 2.49 -8.72; Mo 3.58 -2.65 -8.72; Mo -0.80 1.17 9.71; Mo 0.17 -1.38 9.79; Mo 1.93 1.11 9.79; Mo -2.53 -1.52 9.79; Mo -3.48 1.09 9.75; Mo 2.91 -1.44 9.93; Mo 1.16 3.70 9.79; Mo -1.61 3.73 9.75; Mo 0.83 1.20 -10.91; Mo -1.00 -1.38 -10.91; Mo 1.70 -1.35 -10.93; Mo -1.89 1.19 -10.94; Mo -4.29 3.64 9.71; Mo 3.58 1.18 -10.92; Mo -0.06 -3.96 -10.92; Mo 4.47 -1.39 -10.92; Mo 2.65 -3.96 -10.91; Mo 5.42 -3.98 -10.93"}, "notes_on_the_results": {"doubts": ["One added Mo atom has entered the first layer of Ta, so this interface isn't quite sharp, and further mixing wasn't tried."]}, "run_times": ["relaxations with the learned potential PET-MAD, which propose the guest's sites, 3 runs (87 to 128 atoms): 78 to 127 s each on 16 vCPUs (AMD EPYC, Intel Xeon).", "r²SCAN relaxation, 17 runs (87 to 129 atoms): 177 to 993 s each on 8 vCPUs (AMD EPYC, AMD EPYC 9755, Intel Xeon).", "r²SCAN single point, with a search for lower electronic states, in the DFT code, 4 runs (87 to 128 atoms): 340 to 1,529 s each on 16 vCPUs (AMD EPYC, AMD EPYC 9755).", "PBEsol stresses of the perfect crystal, for its lattice, in the DFT code (1 atoms): 5 s on 16 vCPUs (AMD EPYC).", "PBEsol single point, with a search for lower electronic states, in the DFT code, 2 runs (128 atoms): 144 to 283 s each on 16 vCPUs (AMD EPYC, Intel Xeon).", "RPBE stresses of the perfect crystal, for its lattice, in the DFT code (1 atoms): 4 s on 16 vCPUs (AMD EPYC).", "RPBE single point, with a search for lower electronic states, in the DFT code, 2 runs (128 atoms): 100 to 684 s each on 16 vCPUs (AMD EPYC, Intel Xeon).", "r²SCAN single point, with a search for lower electronic states, in the DFT code, 8 runs (87 atoms): 712 to 991 s each on 8 vCPUs (AMD EPYC, Intel Xeon).", "PBEsol single point, with a search for lower electronic states, in the DFT code, 5 runs (87 atoms): 413 to 913 s each on 8 vCPUs (AMD EPYC, AMD EPYC 9755, Intel Xeon, Intel Xeon 6975P-C).", "RPBE single point, with a search for lower electronic states, in the DFT code, 5 runs (87 atoms): 315 to 790 s each on 8 vCPUs (AMD EPYC, AMD EPYC 9755, Intel Xeon).", "r²SCAN single point, with a search for lower electronic states, in the DFT code, in which at least one calculation stopped for want of memory, 3 runs (87 atoms): 216 to 2,020 s each on 8 vCPUs (AMD EPYC, AMD EPYC 9755, Intel Xeon 6975P-C).", "r²SCAN single point, with a search for lower electronic states, in the DFT code (87 atoms): 54 s on one H200."]}